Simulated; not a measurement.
{"series": "The ions of WL2 (L neutral), in the gas", "what_changes": "the ligand L", "about": "These values are gathered from the members' own records, and the series may have further members that aren't given here. A pair of members is compared in the methods that have both. The methods disagree on it if two put it in opposite orders, each by more than any stated margin, and it's otherwise too close to tell if one is within that margin. Signs are counted likewise. A percentage is null where the mean size is within the margin. Agreement between methods doesn't show that they're right.", "quantities": [{"quantity": "the vertical ionisation energy, in eV", "methods_and_checks": ["Single points in PySCF, in a triple-zeta basis with diffuse functions (quadruple zeta for CCSD(T)), on ωB97X-D3(BJ) structures, with a shared spin–orbit shift and, unless the value is vertical, zero-point energy. A member may never have been made. The check that follows covers only the members that are marked as within it. On 24 measured vertical ionisation energies of transition metals' compounds (d⁰ and d¹⁰ halides and oxides, metallocenes and two carbonyls), ωB97M-V is off by a mean of 0.22 eV (2.3%), which passes the limit of 5% that was set beforehand, as do its trends."], "members": [{"member": "W(C6H6)2 (L = C6H6, benzene)", "ωB97M-V": 5.06, "PBE0-D3(BJ)": 5.15, "r²SCAN-D4": 5.19, "B2GP-PLYP-D3(BJ)": 5.34}, {"member": "W(CO)2 (L = CO, carbonyl)", "ωB97M-V": 7.41, "PBE0-D3(BJ)": 7.59, "r²SCAN-D4": 7.68, "B2GP-PLYP-D3(BJ)": 7.72, "CCSD(T)": 7.58}, {"member": "W(PF3)2 (L = PF3, trifluorophosphine)", "ωB97M-V": 7.63, "PBE0-D3(BJ)": 7.69, "r²SCAN-D4": 7.68, "B2GP-PLYP-D3(BJ)": 7.88}], "agreement": {"margin": 0.05, "all methods": {"on_each_member's_sign": {"agree": 3, "disagree": 0}, "on_each_pair's_order": {"agree": 2, "disagree": 0, "too_close_to_tell": 1}}, "PBE0-D3(BJ) against ωB97M-V": {"on_each_member's_sign": {"agree": 3, "disagree": 0}, "on_each_pair's_order": {"agree": 3, "disagree": 0}, "mean_difference": 0.11, "mean_absolute_difference_as_percent_of_the_mean_size": 1.6, "mean_absolute_difference_in_changes_between_members_as_percent_of_their_mean_size": 4.7}, "r²SCAN-D4 against ωB97M-V": {"on_each_member's_sign": {"agree": 3, "disagree": 0}, "on_each_pair's_order": {"agree": 2, "disagree": 0, "too_close_to_tell": 1}, "mean_difference": 0.15, "mean_absolute_difference_as_percent_of_the_mean_size": 2.2, "mean_absolute_difference_in_changes_between_members_as_percent_of_their_mean_size": 8.6}, "B2GP-PLYP-D3(BJ) against ωB97M-V": {"on_each_member's_sign": {"agree": 3, "disagree": 0}, "on_each_pair's_order": {"agree": 3, "disagree": 0}, "mean_difference": 0.28, "mean_absolute_difference_as_percent_of_the_mean_size": 4.2, "mean_absolute_difference_in_changes_between_members_as_percent_of_their_mean_size": 2.3}}}, {"quantity": "the adiabatic ionisation energy, in eV", "methods_and_checks": ["Single points in PySCF, in a triple-zeta basis with diffuse functions (quadruple zeta for CCSD(T)), on ωB97X-D3(BJ) structures, with a shared spin–orbit shift and, unless the value is vertical, zero-point energy. A member may never have been made. Each ion has the lowest form that any start reached. Other isomers weren't searched for, and may lie lower. The check that follows covers only the members that are marked as within it. On 23 measured adiabatic ionisation energies of transition metals' compounds (small oxides, carbonyls, Cp compounds and three monofluorides), ωB97M-V is off by a mean of 0.22 eV (2.9%), which passes the limit of 5% that was set beforehand, as do its trends."], "members": [{"member": "W(C6H6)2 (L = C6H6, benzene)", "ωB97M-V": 5.12, "PBE0-D3(BJ)": 5.21, "r²SCAN-D4": 5.25, "B2GP-PLYP-D3(BJ)": 5.4}, {"member": "W(CO)2 (L = CO, carbonyl)", "note": "The sextet of W(CO)2⁺ lies too close to its quartet to be sure of its spin.", "ωB97M-V": 7.09, "PBE0-D3(BJ)": 7.36, "r²SCAN-D4": 7.5, "B2GP-PLYP-D3(BJ)": 7.48, "CCSD(T)": 7.34}, {"member": "W(PF3)2 (L = PF3, trifluorophosphine)", "note": "The sextet of W(PF3)2⁺ lies too close to its quartet to be sure of its spin.", "ωB97M-V": 7.01, "PBE0-D3(BJ)": 7.08, "r²SCAN-D4": 7.14, "B2GP-PLYP-D3(BJ)": 7.25}], "agreement": {"margin": 0.05, "all methods": {"on_each_member's_sign": {"agree": 3, "disagree": 0}, "on_each_pair's_order": {"agree": 3, "disagree": 0}}, "PBE0-D3(BJ) against ωB97M-V": {"on_each_member's_sign": {"agree": 3, "disagree": 0}, "on_each_pair's_order": {"agree": 3, "disagree": 0}, "mean_difference": 0.143, "mean_absolute_difference_as_percent_of_the_mean_size": 2.2, "mean_absolute_difference_in_changes_between_members_as_percent_of_their_mean_size": 10.2}, "r²SCAN-D4 against ωB97M-V": {"on_each_member's_sign": {"agree": 3, "disagree": 0}, "on_each_pair's_order": {"agree": 3, "disagree": 0}, "mean_difference": 0.223, "mean_absolute_difference_as_percent_of_the_mean_size": 3.5, "mean_absolute_difference_in_changes_between_members_as_percent_of_their_mean_size": 14.2}, "B2GP-PLYP-D3(BJ) against ωB97M-V": {"on_each_member's_sign": {"agree": 3, "disagree": 0}, "on_each_pair's_order": {"agree": 3, "disagree": 0}, "mean_difference": 0.303, "mean_absolute_difference_as_percent_of_the_mean_size": 4.7, "mean_absolute_difference_in_changes_between_members_as_percent_of_their_mean_size": 7.6}}}, {"quantity": "the adiabatic electron affinity, in eV", "methods_and_checks": ["Single points in PySCF, in a triple-zeta basis with diffuse functions (quadruple zeta for CCSD(T)), on ωB97X-D3(BJ) structures, with a shared spin–orbit shift and, unless the value is vertical, zero-point energy. A member may never have been made. Each ion has the lowest form that any start reached. Other isomers weren't searched for, and may lie lower. The check that follows covers only the members that are marked as within it. On 36 measured adiabatic electron affinities of transition metals' compounds (mostly oxides and carbonyls, with only two halides), ωB97M-V is off by a mean of 0.20 eV (9.8%), which passes the limit of 12% that was set beforehand, as do its trends."], "members": [{"member": "W(C6H6)2 (L = C6H6, benzene)", "note": "No form of W(C6H6)2⁻ was found that holds its electron and lies less than 1 eV above W(C6H6)2, in ωB97X-D3(BJ) and without zero-point energy."}, {"member": "W(CO)2 (L = CO, carbonyl)", "note": "It's within the check. In ωB97M-V, W(CO)2⁻ is a mixture of spins (⟨S²⟩ is 1.28, against 0.75 for a pure doublet), and no energy is corrected for that.", "ωB97M-V": 1.56, "PBE0-D3(BJ)": 1.6, "r²SCAN-D4": 1.65, "B2GP-PLYP-D3(BJ)": 1.63, "CCSD(T)": 1.79}, {"member": "W(PF3)2 (L = PF3, trifluorophosphine)", "ωB97M-V": 1.97, "PBE0-D3(BJ)": 2.07, "r²SCAN-D4": 2.12, "B2GP-PLYP-D3(BJ)": 2.15}], "agreement": {"margin": 0.05, "all methods": {"on_each_member's_sign": {"agree": 2, "disagree": 0}, "on_each_pair's_order": {"agree": 1, "disagree": 0}}, "PBE0-D3(BJ) against ωB97M-V": {"on_each_member's_sign": {"agree": 2, "disagree": 0}, "on_each_pair's_order": {"agree": 1, "disagree": 0}, "mean_difference": 0.07, "mean_absolute_difference_as_percent_of_the_mean_size": 4.0, "mean_absolute_difference_in_changes_between_members_as_percent_of_their_mean_size": 14.6}, "r²SCAN-D4 against ωB97M-V": {"on_each_member's_sign": {"agree": 2, "disagree": 0}, "on_each_pair's_order": {"agree": 1, "disagree": 0}, "mean_difference": 0.12, "mean_absolute_difference_as_percent_of_the_mean_size": 6.8, "mean_absolute_difference_in_changes_between_members_as_percent_of_their_mean_size": 14.6}, "B2GP-PLYP-D3(BJ) against ωB97M-V": {"on_each_member's_sign": {"agree": 2, "disagree": 0}, "on_each_pair's_order": {"agree": 1, "disagree": 0}, "mean_difference": 0.125, "mean_absolute_difference_as_percent_of_the_mean_size": 7.1, "mean_absolute_difference_in_changes_between_members_as_percent_of_their_mean_size": 26.8}}}, {"quantity": "the peak of the total cross section for ionisation by electrons, in Å²", "methods_and_checks": ["The binary-encounter-Bethe (BEB) model, on PySCF's Hartree–Fock orbitals with its threshold moved to DFT's ionisation energy, or on G₀W₀'s levels from ωB97X-D3(BJ). Both have core potentials beyond Ne. On 1 measured peak cross section of a transition metal's compound, BEB on Hartree–Fock's levels is off by 0.30 Å² (2.0%), but that is too few to judge."], "members": [{"member": "W(C6H6)2 (L = C6H6, benzene)", "BEB on Hartree–Fock's levels": 35.7, "BEB on G₀W₀'s levels": 40.5}, {"member": "W(CO)2 (L = CO, carbonyl)", "BEB on Hartree–Fock's levels": 11.6, "BEB on G₀W₀'s levels": 13.7}, {"member": "W(PF3)2 (L = PF3, trifluorophosphine)", "BEB on Hartree–Fock's levels": 16.0, "BEB on G₀W₀'s levels": 19.3}], "agreement": {"BEB on G₀W₀'s levels against BEB on Hartree–Fock's levels": {"on_each_member's_sign": {"agree": 3, "disagree": 0}, "on_each_pair's_order": {"agree": 3, "disagree": 0}, "mean_difference": 3.4, "mean_absolute_difference_as_percent_of_the_mean_size": 16.1, "mean_absolute_difference_in_changes_between_members_as_percent_of_their_mean_size": 11.2}}}, {"quantity": "the mean static electronic polarisability, in Å³", "methods_and_checks": ["ωB97M-V without its VV10 term, in PySCF, with all electrons in x2c-TZVPPall and diffuse functions. The polarisability is the electronic part alone, from the dipole in small static fields. The check that follows covers only the members that are marked as within it. On 16 measured polarisabilities (of hydrides, halides, three metallocenes and OsO4), ωB97M-V is off by a mean of 0.31 Å³ (3.6%), which passes the limit of 6% that was set beforehand, as do its trends."], "members": [{"member": "W(C6H6)2 (L = C6H6, benzene)", "ωB97M-V": 25.5}, {"member": "W(CO)2 (L = CO, carbonyl)", "ωB97M-V": 13.7}, {"member": "W(PF3)2 (L = PF3, trifluorophosphine)", "ωB97M-V": 15.9}]}]}